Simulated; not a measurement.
{"fragment": "Pt(CH2CHCH2)(CH2CHCH)", "formula": "PtC6H9", "face": "PtSi(011)", "about": "Part of a network of reactions for the thermal atomic layer deposition of PtSi on itself. The slab was cut from the crystal at rev-vdW-DF2's lattice (a = 5.657, b = 3.626, c = 5.967 Å), and is 8.2 Å thick, with its lowest 50% of atoms held and Si outermost. In rev-vdW-DF2 it had the lowest surface energy of 37 endings of 9 low-index faces that aren't polar, each in its smallest cell, at chemical potentials midway between those of the film's equilibria with its two neighbouring solids. In rev-vdW-DF2's tests of this slab with Cl, CO and an adatom, a finer k-mesh than the energies' moved an energy of adsorption by up to 0.02 eV (1.4%), and more held layers by 0.11 eV (9.7%), where the percentages are of those energies' mean size.", "method": "Plane-wave PAW DFT. rev-vdW-DF2 made the structures and vibrations, from starts that learned potentials proposed, and r²SCAN+rVV10, optB88-vdW and RPBE are single points on those structures. optB88-vdW is close kin to rev-vdW-DF2, so their agreement shows little, and RPBE has no dispersion, so it binds large fragments too weakly. A star marks what is adsorbed. Each fragment is alone in its cell on a clean face, where a film that grows is crowded and rough. Energies are electronic, with no zero-point energy unless they say so. The slab is Pt48Si48, with its lowest 48 atoms held, in a cell of 1.58 nm² by 25 Å, with a dipole correction. Its k-mesh is 2×2 shifted for structures and 2×2 shifted for energies, which are extrapolated from a Gaussian smearing of 0.2 eV. Each energy had a search for lower electronic states. rev-vdW-DF2's also tested for a magnet, and the other methods have spin only where it found one. Free molecules and solids were relaxed in rev-vdW-DF2 too, in cells and meshes of their own, and each method has one cutoff for them and the slab. Atoms count as bonded within 1.22 times the sum of their covalent radii plus 0.1 Å, and hollows of different stacking aren't told apart. Wavenumbers are with the slab held still, so by the reduced mass the stretch of a bond to one of its atoms is too low, by up to about half where that atom is much the lighter.", "search": "The learned potential PET-MAD relaxed 112 starts, which were made by docking it at random sites. It then tried 96 changes to the lowest. Another learned potential relaxed 144 more starts. DFT relaxed 5 of the proposed structures. Its state came from none of those searches' starts, but from a second search or a saddle's descent.", "known_errors": ["Against 9 binding energies of H, O and small molecules on Ru, Rh and Ir, derived from measurements, the mean absolute error was 0.33 eV (29% of the mean size) in rev-vdW-DF2, 0.49 (43%) in r²SCAN+rVV10, 0.33 (29%) in optB88-vdW and 0.29 (25%) in RPBE. In rev-vdW-DF2, all of them were too strong. RPBE's error is mostly that of NH₃ and two alkanes, which it binds too weakly or not at all. In rev-vdW-DF2, 7 differences between them of over 0.2 eV (0.61 on average) were 25% off, and 100% had the right sign. So rev-vdW-DF2 missed our pass mark (0.2 eV and 25%, with differences under 50% off and 85% right in sign). Trends between faces are barely tested. No measured case had a halogen, a precursor or a large ligand, or was on Mo or a compound.", "In all 26 whole reactions that were checked against tabulated enthalpies (of metal halides, carbonyls and RuO₄), all four methods put the way from the gaseous precursor to the film too far uphill, by a mean 1.6 to 1.9 eV a molecule (47% to 57% of the mean size). Their spread doesn't show this error, and how it's shared among the steps is unknown.", "A random 75 early fragments were searched again, about three times as hard and from another seed. In rev-vdW-DF2 that found a state over 0.1 eV lower (3% of a mean formation energy) in 6 of them, by at most 0.8 eV. The larger ones among them had had about 50 to 65 starts on PET-MAD, where later ones have 112."], "first_starts_that_became_something_else_on_PET-MAD": {"Pt(CH2CHCH)* + CH2CHCH2*": 1}, "formation_energy_eV": {"reaction": "Pt(solid) + 6 CH4(g) → Pt(CH2CHCH2)(CH2CHCH)* + 7.5 H2(g)", "rev-vdW-DF2": 4.07, "r²SCAN+rVV10": 4.26, "optB88-vdW": 4.04, "RPBE": 5.76, "range": "1.72 eV, 38% of their mean size (0.22 eV without RPBE)", "signs": "agree"}, "in_rev-vdW-DF2": {"bonded": "Pt to 2 Pt and 1 Si; C to 1 Si (×3)", "bonds_to_the_slab_Å": {"Pt1–Pt(s)": [2.79, 2.8], "Pt1–Si(s)": [2.95], "C2–Si(s)": [1.91], "C10–Si(s)": [1.85], "C14–Si(s)": [1.9]}, "own_bonds_Å": {"Pt1–C5": 2.2, "C2–C5": 1.51, "Pt1–C7": 2.13, "C5–C7": 1.42, "Pt1–C10": 2.22, "Pt1–C12": 2.28, "C10–C12": 1.41, "C12–C14": 1.52}, "bader_charge_e": -1.84, "bader_charges_e": {"Pt1": 0.08, "C2": -0.63, "C5": -0.06, "C7": -0.08, "C10": -0.77, "C12": -0.03, "C14": -0.63}, "work_function_eV": {"clean": 5.07, "with_it": 4.33}, "d_band_centre_of_the_bonded_atoms_when_clean_eV": -3.4, "largest_move_of_a_slab_atom_Å": 0.14, "poses_and_their_eV_above_it_on_the_structures_mesh": [["Pt to 2 Pt and 1 Si; C to 1 Si (×3)", 0.0], ["Pt to 2 Pt and 1 Si; C to 1 Si (×2)", 0.51], ["Pt to 2 Pt and 1 Si; C to 1 Si (×2)", 0.67], ["Pt to 2 Pt and 1 Si; C to 1 Si (×2)", 0.72], ["Pt to 1 Pt and 1 Si; C to 1 Si (×2)", 0.78]], "structure_Å": "Pt1 0.00 0.00 1.26; C2 3.05 0.36 1.86; H3 2.83 1.43 2.05; H4 3.97 0.10 2.41; C5 1.89 -0.52 2.26; H6 2.08 -1.59 2.14; C7 0.89 -0.14 3.18; H8 0.93 0.85 3.65; H9 0.38 -0.91 3.77; C10 -2.17 0.09 1.70; H11 -2.38 -0.72 2.41; C12 -1.62 1.27 2.24; H13 -1.45 1.23 3.33; C14 -1.68 2.71 1.76; H15 -0.91 3.29 2.29; H16 -2.66 3.14 2.07; Pt(s) -0.71 0.98 -1.26; Pt(s) 1.43 -1.09 -0.89; Si(s) -2.63 -0.17 -0.07; Si(s) 3.38 0.18 -0.01; Si(s) -1.47 3.02 -0.10"}, "run_times": ["a search for a fragment's poses with the learned potential PET-MAD (112 atoms): 844 s on 16 vCPUs (AMD EPYC).", "relaxations with a learned potential, and not DFT (112 atoms): 35 s on one shared H100.", "rev-vdW-DF2 relaxation of a slab, 6 runs (96 to 112 atoms): 43 to 826 s each on 16 vCPUs (AMD EPYC, Intel Xeon).", "rev-vdW-DF2 single point on a slab, with a search for lower electronic states, 3 runs (96 to 112 atoms): 25 to 295 s each on 16 vCPUs (AMD EPYC).", "r²SCAN+rVV10 single point on a slab, with a search for lower electronic states, 2 runs (96 to 112 atoms): 137 to 194 s each on 16 vCPUs (AMD EPYC).", "optB88-vdW single point on a slab, with a search for lower electronic states, 2 runs (96 to 112 atoms): 42 to 68 s each on 16 vCPUs (AMD EPYC, Intel Xeon).", "RPBE single point on a slab, with a search for lower electronic states, 2 runs (96 to 112 atoms): 25 to 50 s each on 16 vCPUs (AMD EPYC, Intel Xeon).", "rev-vdW-DF2 force constants of an adsorbate by finite differences in the DFT code, 3 runs (112 atoms): 635 to 2,616 s each on 16 vCPUs (AMD EPYC, Intel Xeon)."]}